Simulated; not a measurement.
{"formula": "La2GeI2", "space_group": "P-3m1", "property": "Seebeck coefficient against doping and temperature", "of": {"carriers": "electrons"}, "method": {"name": "Boltzmann equation at a constant relaxation time, on HSE06's bands with spin–orbit coupling, as our own script fitted them to its levels and r²SCAN's", "program": "The DFT code and BoltzTraP2 26.3.1", "known_error": "In our tests on 16 doped crystals with gaps under 1 eV in r²SCAN, it missed 66 measured coefficients by 20 μV/K in the median, and nine in ten by under 70. Our checks add no k-points between the lines that a note describes, so a value can occasionally be off by several times what they show, above all where many bands cross near an edge, as in a supercell."}, "notes": ["The undoped values hang on the gap, and the coefficient above all on the assumption that electrons and holes have the same relaxation time. At 300 K they hold only for a perfect crystal, since a real one's defects can outnumber so few carriers.", "Each mass is that of one parabolic band with as many electrons and the same conductivity or Seebeck coefficient. Those are of the electrons alone, and count the undoped crystal's own among them.", "The values without an axis are for grains of all orientations side by side.", "While one sign of carrier conducts, the coefficient depends on how the relaxation time changes with energy, and not on its length. The second set of values has scattering in proportion to the density of states, which in doped crystals missed measurements by more, nearly always falling short, and sometimes had the wrong sign.", "The highest power factor is sought among the dopings of 10¹⁷ to 10²¹ per cm³ that give the coefficient the carriers' own sign, and leave the Fermi level within 0.5 eV of the gap.", "Doping only moves the Fermi level in the static crystal's bands, which is crude at 10²¹ per cm³. Phonon drag and polarons are left out, and whether the crystal can be so doped or so heated isn't calculated."], "caution": "The crystal's structure or ground state is in some doubt; see the notes after the results.", "structure": {"cell": {"a": 4.471, "c": 10.877}, "sites": [["La", "2d", "1/3", "2/3", 0.1544], ["Ge", "1a", 0, 0, 0], ["I", "2d", "1/3", "2/3", 0.6564]], "relaxed_in": "r²SCAN+rVV10", "starting_structure": "a measured one from the Crystallography Open Database"}, "values": {"net_doping_per_cm3": [1e+18, 1e+19, 1e+20, 1e+21], "seebeck_coefficient_microvolt_per_K": {"300 K": [-506, -310, -137, -31], "600 K": [-501, -403, -215, -62], "900 K": [-256, -340, -258, -89]}, "seebeck_coefficient_with_scattering_by_density_of_states_microvolt_per_K": {"300 K": [-450, -255, -88, -24], "600 K": [-490, -347, -164, -49], "900 K": [-348, -349, -216, -72]}, "seebeck_coefficient_by_axis_microvolt_per_K": {"a": {"300 K": [-508, -313, -140, -32], "600 K": [-499, -407, -219, -63], "900 K": [-250, -339, -262, -91]}, "c": {"300 K": [-486, -290, -109, -5], "600 K": [-520, -359, -166, -17], "900 K": [-375, -355, -203, -35]}}, "conductivity_over_relaxation_time_1e18_per_ohm_m_s": {"300 K": [0.079, 0.78, 7.4, 56], "600 K": [0.096, 0.71, 6.8, 54], "900 K": [0.68, 1.0, 6.3, 53]}, "conductivity_over_relaxation_time_by_axis_1e18_per_ohm_m_s": {"a": {"300 K": [0.11, 1.1, 10, 81], "600 K": [0.13, 0.97, 9.4, 79], "900 K": [0.96, 1.4, 8.9, 77]}, "c": {"300 K": [0.025, 0.25, 2.1, 5.4], "600 K": [0.022, 0.17, 1.5, 5.3], "900 K": [0.11, 0.18, 1.1, 5.0]}}, "undoped_seebeck_coefficient_microvolt_per_K": {"300 K": -594, "600 K": -341, "900 K": -239}, "undoped_seebeck_coefficient_with_scattering_by_density_of_states_microvolt_per_K": {"300 K": -631, "600 K": -446, "900 K": -344}, "undoped_seebeck_coefficient_by_axis_microvolt_per_K": {"a": {"300 K": -564, "600 K": -327, "900 K": -232}, "c": {"300 K": -899, "600 K": -529, "900 K": -375}}, "undoped_conductivity_over_relaxation_time_1e18_per_ohm_m_s": {"300 K": 7.4e-05, "600 K": 0.054, "900 K": 0.65}, "undoped_conductivity_over_relaxation_time_by_axis_1e18_per_ohm_m_s": {"a": {"300 K": 0.0001, "600 K": 0.075, "900 K": 0.93}, "c": {"300 K": 2e-05, "600 K": 0.011, "900 K": 0.1}}, "undoped_carriers_of_each_sign_per_cm3": {"300 K": 720000000000000.0, "600 K": 6e+17, "900 K": 7.9e+18}, "fermi_level_above_the_conduction_band_bottom_eV": {"300 K": [-0.09, -0.02, 0.06, 0.27], "600 K": [-0.22, -0.11, 0.02, 0.27], "900 K": [-0.24, -0.19, -0.03, 0.26]}, "conductivity_mass_in_electron_masses": {"300 K": [0.36, 0.36, 0.38, 0.51], "600 K": [0.4, 0.4, 0.41, 0.52], "900 K": [0.44, 0.44, 0.45, 0.53]}, "seebeck_mass_in_electron_masses": {"300 K": [1.1, 1.1, 1.2, 1.0], "600 K": [1.2, 1.2, 1.2, 1.1], "900 K": [1.1, 1.1, 1.1, 1.0]}, "highest_power_factor_over_relaxation_time_1e10_W_per_m_K2_s": {"300 K": 14, "600 K": 35, "900 K": 54}, "doping_at_that_power_factor_per_cm3": {"300 K": 1e+20, "600 K": 2e+20, "900 K": 4e+20}, "seebeck_coefficient_at_that_power_factor_microvolt_per_K": {"300 K": -124, "600 K": -150, "900 K": -160}, "gap_of_these_bands_eV": 0.55}, "ground_state": {"method": "r²SCAN+rVV10", "program": "dft", "energy_above_hull_meV_per_atom": 0, "magnetic_order": "none"}, "notes_on_the_results": {"notes": ["The bands are r²SCAN's, corrected by a fit to HSE06's own levels at 43 k-points. Near the edges the fit misses a point that is left out of it by about 1 meV, on average.", "The bands have a gap of 0.55 eV, against a gap of 0.49 eV in r²SCAN with spin–orbit coupling. HSE06 places f bands only roughly, so these results would be unreliable if the narrow f bands of La lay near a band edge, which this calculation doesn't tell.", "Within 0.3 eV of their bottom, the conduction bands have minima at M (3 valleys). Valleys with a barrier of under 15 meV between them count as one. Where two bands cross, the interpolation can make the crossing look like a valley.", "The sums count the calculated bands' states within 1.2 eV of the band edges, with BoltzTraP2's limit on the Fermi function's argument (fd._FD_XMAX) set to 60. For the second set, our script finds the mean squared velocity at each energy in bins of 0.005 meV, on up to eight randomly shifted k-meshes.", "BoltzTraP2 interpolated the bands from 440 k-points that symmetry leaves distinct, and misses further points near the edges by about 1 meV. The crystal's lattice planes lie up to 10.9 Å apart, so each k-point near a band edge was put on a line of 12 across the zone, at right angles to those planes. As a check, the sums were repeated with lines of half as many, and with a Fourier series that is smoother from one line to the next, each time with other random shifts. That changes the given tables of Seebeck coefficients and conductivities by 1% or less, with a coefficient's size taken as at least 86 μV/K and at most 500.", "The undoped crystal's own electrons and holes change the coefficient by 10 μV/K or more up to 10¹⁸ per cm³ at 600 K and up to 10¹⁹ at 900 K, and the second set's often at heavier doping and lower temperature too. Those values hang on the gap, and on giving electrons and holes the same relaxation time.", "The remaining notes are on the crystal's structure and ground state.", "At its size, the gap in r²SCAN+rVV10 is typically 20 to 40% too narrow, by our tests, and can be under half the real one."]}, "run_times": {"this_property": ["r²SCAN single point, 2 runs (5 atoms): 5 s (75 k-points) and 8 s (243 k-points) on 4 vCPUs (AMD EPYC).", "r²SCAN single point with band energies, 2 runs (5 atoms, 144 k-points): 8 s (bands at 13 k-points) and 12 s (bands at 70 k-points) on 4 vCPUs (AMD EPYC).", "r²SCAN+SOC single point with band energies, 4 runs (5 atoms, 144 k-points): from 7 s (bands at 31 k-points) to 18 s (bands at 121 k-points) on 16 vCPUs, summing to 53 s.", "r²SCAN+SOC single point with band energies, 2 runs (5 atoms, 144 k-points): 20 s (bands at 3 k-points) and 28 s (bands at 7 k-points) on 4 vCPUs (Intel Xeon).", "Gaussian-process model of a hybrid's correction to the bands, 3 runs: 1 s each on 4 vCPUs (Intel Xeon), summing to 3 s.", "HSE06+SOC single point with band energies, 2 runs (5 atoms, 36 k-points, light settings): 70 s (bands at 16 k-points) and 1.8 min (bands at 20 k-points) on 16 vCPUs (AMD EPYC).", "r²SCAN+SOC single point with band energies, 2 runs (5 atoms, 144 k-points): 39 s (bands at 102 k-points) and 43 s (bands at 103 k-points) on 16 vCPUs (Intel Xeon).", "BoltzTraP2, band interpolation and Boltzmann transport, 3 runs (5 atoms, 4 bands): from 10 s to 15 s (both of those: 440 irreducible k-points) on 4 vCPUs, summing to 39 s.", "BoltzTraP2, band interpolation and search for valleys (5 atoms, 4 bands, 241 irreducible k-points): 4 s on 4 vCPUs (AMD EPYC).", "Together these used 91 vCPU-minutes."]}}